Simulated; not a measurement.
{"formula": "Ag3CrF6", "space_group": "R-3c", "property": "magnetic ground state among collinear orders", "method": {"name": "r²SCAN+U (U = 1 eV on Cr)", "program": "dft", "known_error": "On oxides and halides with a U in our tests, it told rightly whether a magnet has a net moment or is an antiferromagnet in 158 of 184, missed measured ordered moments by 0.3 μB on average, and gave an order to 10 of 11 that really have none. Its competing phases and elements may have used one too. Put on one zero, their energies agreed within 0.13 meV per atom in nine of ten, but about one magnetic run in fifty ended in another state."}, "notes": ["The moments are spins alone, and a site's is that within a sphere whose radius is about 0.4 of its atom's shortest bond.", "In our tests on five chlorides and bromides, the gap in r²SCAN with a U was up to 1.5 eV too narrow. We have tested no fluoride, whose gap may be several eV too narrow."], "caution": "Some of these results are doubtful; see the notes after them.", "structure": {"cell": {"a": 9.554, "c": 11.011}, "sites": [["Ag", "18e", 0.3476, 0, 0.25], ["Cr", "6b", 0, 0, 0], ["F", "36f", 0.0312, 0.1807, 0.4038]], "relaxed_in": "r²SCAN+U (U = 1 eV on Cr)", "starting_structure": "a calculated one from the Alexandria database"}, "values": {"magnetic_order": "ferromagnetic", "kind_of_order_is_decided_in_this_method": false, "net_moment_μB_per_formula_unit": 3.0, "magnetisation_T": 0.24, "site_moments_μB": {"Cr": 2.42}, "list_of_orders": [{"order": "parallel spins", "energy_meV_per_magnetic_atom": 0}, {"order": "spins opposed in all of the Cr–Cr pairs at 5.51 Å, 1/3 at 5.81 Å and 2/3 at 6.63 Å", "energy_meV_per_magnetic_atom": 0.2}, {"order": "spins opposed in half of the Cr–Cr pairs at 5.51 Å, half at 5.81 Å and 1/3 at 6.63 Å", "energy_meV_per_magnetic_atom": 0.2}, {"order": "spins opposed in half of the Cr–Cr pairs at 5.51 Å, half at 5.81 Å and all at 6.63 Å", "energy_meV_per_magnetic_atom": 0.2}]}, "ground_state": {"method": "r²SCAN+U", "program": "dft", "energy_above_hull_meV_per_atom": 26}, "notes_on_the_results": {"notes": ["By their coarse meshes of k-points, the list's energies can be several meV off.", "The lowest orders that were compared lie within 1 meV per magnetic atom of each other, so in this method the crystal would order only below about 10 K, if at all, unless other pairs of spins couple more strongly.", "The magnetic order is undecided, since the lowest states are too close to rank with confidence. One of them has opposed spins and no net moment, and the values are for another.", "This is the lowest state found from seven collinear starts. The list's distances and energies, per Cr, are from rougher runs with fewer k-points, on the structure relaxed from parallel spins. The gap depends on the order: in r²SCAN+U and on the same k-points, another state, with opposed spins and no net moment, has a gap that is 0.06 eV wider. The list leaves out further states, from +0.2 up."]}}